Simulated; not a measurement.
{"title": "Later ligand exchange, on β-Si₃N₄(0001) with 6.0 NH₂ and 6.0 NH per nm²: first Hf(NEtMe)₄ binds at N–H and loses NEtMe as HNEtMe; and in this step the grafted group loses NEtMe as HNEtMe to another N–H", "sort": "later ligand exchange", "process": "Steps of this sort occur in a precursor's half-cycle of atomic layer deposition. These molecules and this surface are one of many combinations that were calculated for comparison, and need not be a working process.", "equation": "N–H* + N–Hf(NEtMe)₃* → (N)₂Hf(NEtMe)₂* + HNEtMe", "notation": "A star marks what is bound to the surface. The atoms before a grafted atom count the surface's hydrogens that its ligands have taken, and it may be bonded to more. NEtMe is ethylmethylamido.", "surface": "β-Si₃N₄(0001) with 6.0 NH₂ and 6.0 NH per nm², carrying the product of N–H* + Hf(NEtMe)₄ → N–Hf(NEtMe)₃* + HNEtMe. Its Hf atom is bonded to one NH and one NH₂ of the face's own", "molecules": ["Hf(NEtMe)₄, tetrakis(ethylmethylamido)hafnium (TEMAH)", "HNEtMe, ethylmethylamine"], "series": [{"series": "on several surfaces: first Hf(NEtMe)₄ binds at X–H and loses NEtMe as HNEtMe; and in this step the grafted group loses NEtMe as HNEtMe to another X–H", "what_changes": "the surface", "here": "β-Si₃N₄(0001) with 6.0 NH₂ and 6.0 NH per nm²"}, {"series": "on β-Si₃N₄(0001) with 6.0 NH₂ and 6.0 NH per nm²: first HfL₄ binds at N–H and loses L as HL; and in this step the grafted group loses L as HL to another N–H", "what_changes": "the ligand L", "here": "NEtMe"}, {"series": "on β-Si₃N₄(0001) with 6.0 NH₂ and 6.0 NH per nm²: Hf(NEtMe)₄ loses one NEtMe after another, the first as it arrives from the gas", "what_changes": "the number of ligands already lost", "here": 1}], "method": {"slab": "The slab was cut from the bulk crystal, with five atomic planes. Its lowest layers are held at the bulk's places, and their cut bonds are capped with H. Its top was annealed with the learned potential PET-MAD-S 1.6, and r²SCAN+rVV10 then chose among several forms. The cell has r²SCAN+rVV10's own lattice constants. The crystal's own narrow channels run straight through the slab, to its held back. For this record DFT relaxed all but the 60 held atoms of the slab's 195 (HfSi₄₅C₉H₆₈N₇₂), in a periodic cell of 13.16 by 13.16 Å at 120° (1.50 nm²) that is 27.5 Å high.", "dft": "Plane-wave PAW DFT in our DFT code, with a cutoff of 510 eV (around which the plane waves fade out), the Γ point alone, Gaussian smearing of 0.01 eV and a dipole correction. Each gas is one molecule in a box, at the same cutoff. Structures were converged on r²SCAN+rVV10's own forces, to 0.03 eV/Å unless a doubt says otherwise, by our optimiser, in which a learned potential only chooses the next point. Each energy is then a single point with a search for lower electronic states, magnetic ones included. The values in HSE06-D3(BJ), rev-vdW-DF2, RPBE and ωB97M-V are such single points on r²SCAN+rVV10's structures, and not those methods' own minima or saddles. RPBE has no dispersion term, so can put a state that dispersion binds, as it does a large adsorbed molecule, far too high.", "search": "Paths were searched with the potential PET-MAD (PET-MAD-S 1.6, learned from r²SCAN without spin), with D3(BJ) added. From 18 choices of reacting atoms it relaxed 249 poses with the bonds half made, tried to climb from 34 of them to saddles, and drove the bonds from 20 other starts, and found 46 paths, repeats included. The choices were of these sorts: at an NH₂ bonded to one Hf and one Si, with that group's own hydrogen; at an NH bonded to two Si, with that group's own hydrogen; at an NH₂ bonded to one Si, with that group's own hydrogen; at an NH bonded to two Si, with the proton of a neighbour, an NH₂ bonded to one Si; at an NH₂ bonded to one Hf and one Si, with the proton of a neighbour, an NH bonded to two Si. A second learned potential made 192 further searches for saddles. 8 of the lowest paths were then tried in DFT. The record gives one that runs downhill from the gas if there is one, and otherwise the lowest, preferring those without side reactions. Each saddle has a negative curvature in DFT, and was followed down on both sides. A lower path, or another reaction altogether, may exist.", "zero_point_terms": "They are harmonic, from the vibrations of 17 atoms at and around the reacting bonds, with all the others held. Each is for r²SCAN+rVV10's own states, and needn't suit a method whose value is between others. None is given for a value whose free molecule isn't wholly among those atoms.", "warnings": "The optimiser's points go through the program's interface for dynamics, which can warn of a trajectory's energy whenever the search jumps to an unrelated structure. A real change of electronic state at a given structure shows against its single point, and is then listed as a doubt."}, "known_errors": ["This sort of step missed our check against measurements. Against 4 measured apparent activation energies, of silanes with silica's OH and of water with Al–CH₃, with zero-point terms added, r²SCAN+rVV10 was off by 0.27 eV on average (31% of their mean size), and too low in 2. On the same structures the error was 0.26 eV (30%) in HSE06-D3(BJ), 0.28 eV (33%) in rev-vdW-DF2, 0.48 eV (56%) in RPBE. Of 5 differences over 0.3 eV between those cases, r²SCAN+rVV10 had the right sign in 3, and was off by 0.45 eV (55%) on average. One reference was measured in supercritical CO₂, and one is our slope through two measured rates. No barrier of a metal precursor, or on a nitride, was checked. As a rough test of energies, one molecule's ligand exchanges in r²SCAN+rVV10 released this share of a whole cycle's measured heat, which includes the film's condensation: 72% for Al₂O₃.", "In 97 random steps of this kind, searched with one potential, a second search with twice the tries found a path more than 0.1 eV lower, or one with no barrier, in 16, where barriers averaged 0.9 eV. Three slower ones hadn't ended, and neither search can find a mechanism that wasn't among its routes.", "On our structures, mostly of non-metals, VASP's single points repeated 133 of r²SCAN+rVV10's barriers to 0.008 eV on average (1% of their mean size), and 159 reaction energies to 0.012 eV (1%). A finer k-mesh moved such values by under 0.01 eV on average (under 1%), and by 0.17 eV at most.", "Energies are electronic ones, extrapolated to no smearing, with no zero-point, thermal or entropy terms and no spin–orbit coupling. They hold for this slab and coverage, and the slab's size wasn't varied for this case."], "reacting_bonds": {"site_and_mechanism": "at an NH₂ bonded to one Hf and one Si, with that group's own hydrogen", "bonds_to_form": ["H148–N186"], "bonds_to_break": ["N142–H148"], "bonds_free_to_break_or_stay": ["Hf159–N186"]}, "outcome": "One saddle was found on the path.", "values": [{"quantity": "barrier", "definition": "The energy of the saddle less that of the surface before the step. The path itself starts 0.10 eV above the latter, and no barrier between those two was calculated.", "eV": {"r²SCAN+rVV10": 0.63, "HSE06-D3(BJ)": 0.62, "rev-vdW-DF2": 0.63, "RPBE": 0.94, "ωB97M-V": 0.7}, "agreement": "The slab's 4 methods with dispersion span 0.08 eV, or 13% of r²SCAN+rVV10's value.", "zero_point_term_to_add_eV": {"r²SCAN+rVV10": -0.12}}, {"quantity": "reverse barrier", "definition": "The energy of the saddle less that of the path's end.", "eV": {"r²SCAN+rVV10": 0.65, "HSE06-D3(BJ)": 0.65, "rev-vdW-DF2": 0.62, "RPBE": 0.76, "ωB97M-V": 0.8}, "agreement": "The slab's 4 methods with dispersion span 0.18 eV, or 28% of r²SCAN+rVV10's value.", "zero_point_term_to_add_eV": {"r²SCAN+rVV10": -0.15}}, {"quantity": "reaction energy", "definition": "The energy of the products apart less that of the surface before the step. It's negative where the step releases energy. The surface after was relaxed from this path's end, and may not be in its lowest form.", "eV": {"r²SCAN+rVV10": 0.44, "HSE06-D3(BJ)": 0.34, "rev-vdW-DF2": 0.33, "RPBE": -0.64, "ωB97M-V": 0.49}, "agreement": "The slab's 4 methods with dispersion agree on the sign, and span 0.16 eV, or 36% of r²SCAN+rVV10's value. RPBE, without dispersion, has the opposite sign to r²SCAN+rVV10."}, {"quantity": "reaction energy to the lowest product found", "definition": "The same equation's energy, to the lowest product of a separate search over sites and conformers, which a learned potential proposed and DFT relaxed. No path to that product was calculated. This case's series take this value. Its route or site, before it relaxed: at an NH₂ bonded to one Hf and one Si, with the proton of a neighbour, an NH bonded to two Si. In it N105 is bonded to H148, Si92 and Si69; N142 is bonded to H146, Si89 and Hf159; H148 is bonded to N105; Hf159 is bonded to N174, N162, N134, N142, N95 and Si89.", "eV": {"r²SCAN+rVV10": 0.34, "HSE06-D3(BJ)": 0.24, "rev-vdW-DF2": 0.24, "RPBE": -0.72, "ωB97M-V": 0.37}, "agreement": "The slab's 4 methods with dispersion agree on the sign, and span 0.13 eV, or 38% of r²SCAN+rVV10's value. RPBE, without dispersion, has the opposite sign to r²SCAN+rVV10."}, {"quantity": "reaction energy before anything leaves", "definition": "The energy of the path's end less that of the surface before the step.", "eV": {"r²SCAN+rVV10": -0.02, "HSE06-D3(BJ)": -0.04, "rev-vdW-DF2": 0.01, "RPBE": 0.18, "ωB97M-V": -0.09}, "agreement": "The slab's 4 methods with dispersion lie on both sides of zero, and span 0.10 eV.", "zero_point_term_to_add_eV": {"r²SCAN+rVV10": 0.03}}, {"quantity": "desorption energy of what leaves", "definition": "The energy of the products apart less that of the path's end. It includes the surface's relaxation afterwards, and no barrier to it was searched for.", "eV": {"r²SCAN+rVV10": 0.46, "HSE06-D3(BJ)": 0.37, "rev-vdW-DF2": 0.33, "RPBE": -0.82, "ωB97M-V": 0.58}, "agreement": "The slab's 4 methods with dispersion agree on the sign, and span 0.25 eV, or 54% of r²SCAN+rVV10's value. RPBE, without dispersion, has the opposite sign to r²SCAN+rVV10."}], "rate_constants": {"about": "log₁₀ of rates in s⁻¹ over one saddle at one site, by harmonic transition-state theory. Each takes its method's energies, and r²SCAN+rVV10's quantum vibrations of the atoms that the zero-point terms cover, with those under 50 cm⁻¹ raised to that. The spread is that of the methods with dispersion. It isn't the whole error, since tunnelling, other paths, anharmonic motion and the other atoms' entropy are left out. None is given where a barrier is too low for the theory, or from a molecule that the method binds by under 3kT. They haven't been checked against measurements, and aren't rates of growth or etching.", "tables": [{"of": "From the surface before the step over the saddle.", "rates": [{"celsius": 100, "log10_per_second": {"r²SCAN+rVV10": 5.8, "HSE06-D3(BJ)": 6.0, "rev-vdW-DF2": 5.8, "RPBE": 1.6, "ωB97M-V": 4.8}, "spread_in_decades": 1.2}, {"celsius": 200, "log10_per_second": {"r²SCAN+rVV10": 7.3, "HSE06-D3(BJ)": 7.4, "rev-vdW-DF2": 7.3, "RPBE": 4.0, "ωB97M-V": 6.5}, "spread_in_decades": 0.9}, {"celsius": 300, "log10_per_second": {"r²SCAN+rVV10": 8.3, "HSE06-D3(BJ)": 8.4, "rev-vdW-DF2": 8.3, "RPBE": 5.5, "ωB97M-V": 7.6}, "spread_in_decades": 0.8}, {"celsius": 400, "log10_per_second": {"r²SCAN+rVV10": 9.0, "HSE06-D3(BJ)": 9.0, "rev-vdW-DF2": 9.0, "RPBE": 6.6, "ωB97M-V": 8.4}, "spread_in_decades": 0.6}]}, {"of": "Backwards from the path's end over the saddle. The molecule can desorb instead, so this doesn't rank gases by how readily they react.", "rates": [{"celsius": 100, "log10_per_second": {"r²SCAN+rVV10": 5.9, "HSE06-D3(BJ)": 5.8, "rev-vdW-DF2": 6.3, "RPBE": null, "ωB97M-V": 3.9}, "spread_in_decades": 2.4}, {"celsius": 200, "log10_per_second": {"r²SCAN+rVV10": 7.3, "HSE06-D3(BJ)": 7.3, "rev-vdW-DF2": 7.6, "RPBE": null, "ωB97M-V": 5.8}, "spread_in_decades": 1.8}, {"celsius": 300, "log10_per_second": {"r²SCAN+rVV10": 8.3, "HSE06-D3(BJ)": 8.3, "rev-vdW-DF2": 8.6, "RPBE": null, "ωB97M-V": 7.0}, "spread_in_decades": 1.6}, {"celsius": 400, "log10_per_second": {"r²SCAN+rVV10": 9.0, "HSE06-D3(BJ)": 9.0, "rev-vdW-DF2": 9.2, "RPBE": null, "ωB97M-V": 7.9}, "spread_in_decades": 1.3}]}]}, "states": {"about": "All of these are r²SCAN+rVV10's, unless a key names another method. An atom's number is its place in the cell, and a bonded neighbour is any atom within about 1.3 times the sum of the covalent radii, which at a saddle can be a mere contact. Energies count from the surface before the step, with any arriving gas far away. An imaginary wavenumber is from DFT's curvature along a direction that the optimiser's model gave, so its size is a lower limit. Stiff vibrations are the harmonic ones above 1300 cm⁻¹, of the atoms around the reacting bonds alone. A slab's gap and edges are those of the whole thin slab at its k-points, surface states and underside included, so they aren't the material's own. Where a molecule has no bound empty level, its LUMO is a state of its box. The dipole is the whole cell's, and is positive where its positive end is on top.", "in_order": [{"state": "the surface before the step", "is": "a minimum", "energy_eV": 0.0, "lengths_Å": {"H148–N186": 2.89, "N142–H148": 1.01, "Hf159–N186": 2.12}, "bonded_neighbours_Å": {"N142": "H148 1.01, H146 1.02, Si89 1.76, Hf159 2.64", "H148": "N142 1.01", "Hf159": "N174 2.06, N162 2.06, N134 2.11, N186 2.12, N142 2.64", "N186": "C185 1.45, C187 1.46, Hf159 2.12"}, "bader_charges_e": {"N142": -1.55, "H148": 0.37, "Hf159": 2.48, "N186": -1.26}, "gap_eV": {"r²SCAN+rVV10": 3.35, "HSE06-D3(BJ)": 3.91}, "band_edges_from_the_vacuum_eV": {"r²SCAN+rVV10": {"highest_filled": -4.3, "lowest_empty": -0.94}, "HSE06-D3(BJ)": {"highest_filled": -4.88, "lowest_empty": -0.97}}, "dipole_e_Å": 0.33}, {"state": "the path's start", "is": "a minimum", "energy_eV": 0.1, "lengths_Å": {"H148–N186": 2.54, "N142–H148": 1.01, "Hf159–N186": 2.13}}, {"state": "the saddle", "is": "a saddle", "energy_eV": 0.63, "lengths_Å": {"H148–N186": 1.34, "N142–H148": 1.26, "Hf159–N186": 2.37}, "angles_deg": {"N142–H148–N186": 147, "Hf159–N186–H148": 73}, "imaginary_wavenumber_per_cm": 1161, "bonded_neighbours_Å": {"N142": "H146 1.01, H148 1.26, Si89 1.71, Hf159 2.41", "H148": "N142 1.26, N186 1.34", "Hf159": "N174 2.04, N162 2.07, N134 2.11, N186 2.37, N142 2.41, N95 2.61", "N186": "H148 1.34, C187 1.46, C185 1.47, Hf159 2.37"}, "bader_charges_e": {"N142": -1.75, "H148": 0.48, "Hf159": 2.49, "N186": -1.22}, "gap_eV": {"r²SCAN+rVV10": 3.61, "HSE06-D3(BJ)": 4.13}, "dipole_e_Å": 0.38, "other_bonds_since_the_reactants": "N95–Hf159 formed"}, {"state": "the path's end", "is": "a minimum", "energy_eV": -0.02, "lengths_Å": {"H148–N186": 1.02, "N142–H148": 2.34, "Hf159–N186": 2.61}, "bonded_neighbours_Å": {"N142": "H146 1.01, Si89 1.69, Hf159 2.21", "H148": "N186 1.02", "Hf159": "N174 2.04, N134 2.12, N162 2.12, N142 2.21, N95 2.52, N186 2.61", "N186": "H148 1.02, C187 1.47, C185 1.48, Hf159 2.61"}, "bader_charges_e": {"N142": -1.81, "H148": 0.37, "Hf159": 2.49, "N186": -1.08}, "gap_eV": {"r²SCAN+rVV10": 3.5, "HSE06-D3(BJ)": 3.99}, "dipole_e_Å": 0.54, "other_bonds_since_the_reactants": "N95–Hf159 formed"}, {"state": "the surface after the step", "is": "a minimum", "stiff_vibrations_per_cm": [3536, 3569], "bonded_neighbours_Å": {"N142": "H146 1.01, Si89 1.71, Hf159 2.11", "Hf159": "N174 2.04, N162 2.06, N134 2.09, N142 2.11, N95 2.51, C173 2.86, Si89 2.87"}, "bader_charges_e": {"N142": -1.78, "Hf159": 2.45}, "gap_eV": {"r²SCAN+rVV10": 3.72, "HSE06-D3(BJ)": 4.2}, "band_edges_from_the_vacuum_eV": {"r²SCAN+rVV10": {"highest_filled": -4.44, "lowest_empty": -0.73}, "HSE06-D3(BJ)": {"highest_filled": -5.04, "lowest_empty": -0.84}}, "dipole_e_Å": 0.57, "other_bonds_since_the_reactants": "N95–Hf159 formed"}, {"state": "the leaving gas", "is": "a molecule of C₃H₉N", "lengths_Å": {"H148–N186": 1.01}, "bonded_neighbours_Å": {"H148": "N186 1.01", "N186": "H148 1.01, C187 1.45, C185 1.45"}, "bader_charges_e": {"H148": 0.33, "N186": -1.03}, "homo_lumo_gap_eV": {"r²SCAN+rVV10": 5.15, "HSE06-D3(BJ)": 5.6}}]}, "structures": {"about": "Positions in Å of the reacting groups and the atoms that hold them, with the vacuum along +z. The slab is periodic in its plane, so two bonded atoms may be printed a cell apart. The minima and saddles are r²SCAN+rVV10's.", "the path's start": "Si89 10.47 0.19 12.98; N95 8.77 0.03 13.21; N134 8.73 -2.20 14.54; N142 10.97 0.73 14.57; H146 11.98 0.77 14.65; H148 10.61 1.63 14.87; Hf159 9.40 -0.76 15.98; N162 8.03 -1.54 17.31; N174 11.05 -1.63 16.86; C184 10.23 3.41 16.87; C185 10.19 1.95 17.31; N186 9.06 1.16 16.83; C187 7.83 1.63 17.44; H188 11.10 3.92 17.30; H189 9.34 3.95 17.18; H190 10.31 3.51 15.78; H191 10.18 1.93 18.42; H192 11.12 1.46 17.02; H193 7.47 2.59 17.03; H194 7.96 1.79 18.53; H195 7.03 0.90 17.31", "the saddle": "Si89 10.51 0.23 13.01; N95 8.78 0.03 13.27; N134 8.69 -2.16 14.57; N142 10.92 0.82 14.56; H146 11.91 0.97 14.73; H148 10.20 1.59 15.25; Hf159 9.33 -0.53 15.76; N162 7.72 -0.66 17.05; N174 10.73 -1.49 16.90; C184 11.45 3.19 17.01; C185 10.59 1.97 17.33; N186 9.49 1.75 16.38; C187 8.42 2.69 16.67; H188 12.24 3.31 17.75; H189 10.86 4.11 17.00; H190 11.92 3.09 16.03; H191 10.19 2.05 18.35; H192 11.24 1.09 17.34; H193 8.80 3.71 16.81; H194 7.88 2.42 17.58; H195 7.69 2.72 15.86", "the path's end": "Si89 10.52 0.24 13.02; N95 8.77 0.02 13.23; N134 8.70 -2.10 14.59; N142 10.77 0.86 14.57; H146 11.72 1.14 14.81; H148 9.38 2.39 15.65; Hf159 9.30 -0.38 15.66; N162 7.67 -0.49 17.00; N174 10.70 -1.22 16.89; C184 10.92 3.84 17.24; C185 10.50 2.38 17.32; N186 9.25 2.06 16.61; C187 8.09 2.75 17.20; H188 11.88 3.98 17.73; H189 10.20 4.51 17.73; H190 11.02 4.15 16.19; H191 10.36 2.07 18.36; H192 11.28 1.75 16.90; H193 8.11 3.83 17.01; H194 8.10 2.59 18.28; H195 7.17 2.34 16.80"}, "run_times": ["search for the lowest product with the learned potential PET-MAD and D3(BJ), 2 runs (195 to 208 atoms): 940 to 1,248 s each on 16 vCPUs (AMD EPYC).", "first guesses at the step's saddles with the learned potential PET-MAD and D3(BJ), 2 runs (195 to 208 atoms): 1,009 to 1,468 s each on 16 vCPUs (AMD EPYC).", "relaxations with a learned potential, and not DFT, 2 runs (182 to 195 atoms): 23 to 78 s each on one shared H100.", "checks of the proposed structures with the learned potential PET-MAD and D3(BJ), 3 runs (195 to 208 atoms): 112 to 309 s each on 8 vCPUs (AMD EPYC, Intel Xeon).", "r²SCAN+rVV10 relaxation in our DFT code, with the learned potential PET-MAD choosing the steps, 11 runs (159 to 195 atoms): 34 to 957 s each on 16 vCPUs (AMD EPYC, AMD EPYC 9755, Intel Xeon).", "r²SCAN+rVV10 single point in our DFT code, with a search for lower electronic states, 15 runs (159 to 195 atoms): 48 to 458 s each on 16 vCPUs (AMD EPYC, AMD EPYC 9755, Intel Xeon).", "r²SCAN+rVV10 relaxation of a molecule in our DFT code, with the learned potential PET-MAD choosing the steps (49 atoms): 59 s on 16 vCPUs (AMD EPYC).", "r²SCAN+rVV10 single point of a molecule in our DFT code, with a search for lower electronic states (49 atoms): 69 s on 16 vCPUs (AMD EPYC).", "search for the step's paths with the learned potential PET-MAD and D3(BJ) (195 atoms): 8,827 s on 16 vCPUs (AMD EPYC).", "searches for saddles and their ends with a learned potential, and not DFT, 3 runs (195 atoms): 38 to 430 s each on one shared H100.", "turning groups about their bonds, with no energies: 3 s on 4 vCPUs (AMD EPYC).", "r²SCAN+rVV10 search for saddles and their ends in our DFT code, with the learned potential PET-MAD choosing the steps (195 atoms): 1,385 s on 16 vCPUs (AMD EPYC).", "r²SCAN+rVV10 relaxation of a molecule in our DFT code, with the learned potential PET-MAD choosing the steps, 2 runs (13 atoms): 37 to 39 s each on 8 vCPUs (AMD EPYC, AMD EPYC 9755).", "r²SCAN+rVV10 single point of a molecule in our DFT code, with a search for lower electronic states, 2 runs (13 atoms): 26 to 51 s each on 8 vCPUs (AMD EPYC, AMD EPYC 9755).", "rev-vdW-DF2 single point in our DFT code, with a search for lower electronic states, 2 runs (182 to 195 atoms): 47 to 74 s each on 16 vCPUs (AMD EPYC).", "RPBE single point in our DFT code, with a search for lower electronic states, 2 runs (182 to 195 atoms): 42 to 44 s each on 16 vCPUs (AMD EPYC).", "HSE06-D3(BJ) single point in our DFT code, with a search for lower electronic states (182 atoms): 240 s on 16 vCPUs (AMD EPYC).", "ωB97M-V single point in our DFT code, with a search for lower electronic states (182 atoms): 720 s on 16 vCPUs (AMD EPYC).", "rev-vdW-DF2 single point of a molecule in our DFT code, with a search for lower electronic states (13 atoms): 26 s on 8 vCPUs (AMD EPYC).", "RPBE single point of a molecule in our DFT code, with a search for lower electronic states (13 atoms): 23 s on 8 vCPUs (Intel Xeon).", "HSE06-D3(BJ) single point of a molecule in our DFT code, with a search for lower electronic states (13 atoms): 30 s on 8 vCPUs (AMD EPYC).", "ωB97M-V single point of a molecule in our DFT code, with a search for lower electronic states (13 atoms): 77 s on 8 vCPUs (AMD EPYC).", "HSE06-D3(BJ) single point in our DFT code, with a search for lower electronic states (195 atoms): 18 s on one H100.", "ωB97M-V single point in our DFT code, with a search for lower electronic states (195 atoms): 30 s on one H200.", "rev-vdW-DF2 single points on 3 structures in our DFT code, with a search for lower electronic states (195 atoms): 339 s on 16 vCPUs (Intel Xeon).", "RPBE single points on 3 structures in our DFT code, with a search for lower electronic states (195 atoms): 231 s on 16 vCPUs (Intel Xeon).", "HSE06-D3(BJ) single points on 3 structures in our DFT code, with a search for lower electronic states (195 atoms): 863 s on 16 vCPUs (Intel Xeon).", "ωB97M-V single points on 3 structures in our DFT code, with a search for lower electronic states (195 atoms): 1,997 s on 16 vCPUs (AMD EPYC).", "r²SCAN+rVV10 force constants by finite differences in our DFT code, 4 runs (182 to 195 atoms): 616 to 2,528 s each on 16 vCPUs (Intel Xeon).", "r²SCAN+rVV10 force constants by finite differences in our DFT code (13 atoms): 198 s on 8 vCPUs (AMD EPYC)."]}